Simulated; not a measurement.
{"formula": "C12H16K2MgN12O16", "space_group": "C2/m", "property": "spin–orbit splittings at the band edges", "method": {"name": "r²SCAN with spin–orbit coupling", "program": "dft", "known_error": "In our tests on 11 semiconductors with no atom heavier than tellurium, r²SCAN's split-off energies were typically 5% under the measured ones (in Carrier and Wei, arXiv:cond-mat/0403409), while its gaps are usually too narrow, and its spin splittings have had only one test against measurement (Sakano et al., arXiv:1205.3005)."}, "notes": ["The bands, and so the gap, were made self-consistent with spin–orbit coupling, with no atom moved.", "The crystal has an inversion, which with time reversal keeps every level twofold, so no band's spins are split.", "Coordinates of k are in the reciprocal axes of the conventional cell.", "The remaining notes are on the crystal's structure and ground state.", "The gap in r²SCAN+rVV10 is typically 20 to 30% too narrow, by our tests."], "structure": {"cell": {"a": 11.67, "b": 15.936, "c": 6.765, "beta": 117.37}, "sites": [["K", "4i", 0.3547, 0, 0.1316], ["Mg", "2a", 0, 0, 0], ["C", "4g", 0, 0.3165, 0], ["C", "4h", 0, 0.317, 0.5], ["C", "8j", 0.1022, 0.1836, 0.5091], ["C", "8j", 0.104, 0.1825, 0.0151], ["O", "4g", 0, 0.3933, 0], ["O", "4h", 0, 0.3938, 0.5], ["O", "4i", 0.0902, 0, 0.7917], ["O", "4i", 0.1752, 0, 0.2948], ["O", "8j", 0.1985, 0.1472, 0.5162], ["O", "8j", 0.2023, 0.1473, 0.0297], ["N", "4g", 0, 0.1394, 0], ["N", "4h", 0, 0.1409, 0.5], ["N", "8j", 0.101, 0.2701, 0.5107], ["N", "8j", 0.1011, 0.2695, 0.0128], ["H", "8j", 0.0637, 0.049, 0.6926], ["H", "8j", 0.1782, 0.302, 0.5103], ["H", "8j", 0.1788, 0.3007, 0.0129], ["H", "8j", 0.1874, 0.0495, 0.3889]], "relaxed_in": "r²SCAN+rVV10", "starting_structure": "a measured one from the Crystallography Open Database"}, "values": {"r²SCAN_gap_without_the_coupling_eV": 5.01, "r²SCAN_gap_with_the_coupling_eV": 5.01, "valence_top_at": "near k = (1, 0.08, −0.5)", "conduction_bottom_at": "zone-boundary point k = (0, 1, 0)", "valence_spin_splitting_meV": 0, "valence_spin_splitting_coefficient_α_eV_Å": 0, "conduction_spin_splitting_meV": 0, "conduction_spin_splitting_coefficient_α_eV_Å": 0}, "ground_state": {"method": "r²SCAN+rVV10", "program": "dft", "energy_above_hull_meV_per_atom": 2, "magnetic_order": "none"}, "notes_on_the_results": {"notes": ["Without the coupling, neither edge is a threefold level that lies clear of the other bands, so no split-off energy is given."]}, "run_times": {"this_property": ["r²SCAN single point, 2 runs (59 atoms): 9 s (24 k-points) and 16 s (80 k-points) on 16 vCPUs (AMD EPYC).", "r²SCAN single point with band energies, 3 runs (59 atoms, 24 k-points): from 13 s (bands at 15 k-points) to 26 s (bands at 61 k-points) on 16 vCPUs (AMD EPYC), summing to 56 s.", "r²SCAN+SOC single point with band energies (59 atoms, 24 k-points, with a search for the band edges over many further k-points): 42 s on 16 vCPUs (AMD EPYC).", "Together these used 33 vCPU-minutes."]}}